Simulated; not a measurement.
{"formula": "Ca2ZnSn", "space_group": "Fm-3m", "property": "optical response and colour of a metal", "method": {"name": "r²SCAN", "program": "dft", "known_error": "In our tests on 21 metals, its reflectance near 633 nm missed the measured one by 4 percentage points in the median, but by 19 to 28 in copper, TiN and AuAl₂, and in an earlier test by 38 in VN."}, "notes": ["The spectrum is that of independent particles, without local fields or spin–orbit coupling. The free electrons' damping isn't calculated, but taken as 0.1 eV. The transitions between bands are smeared by 0.1 eV, and their lifetimes, which would smooth peaks and dips, are left out.", "A reflectance is a flat surface's at normal incidence, and the colour is that of its mirror reflection in daylight. They and ε are means over polarisations. The film is free-standing and has that mean ε, and the sunlight is AM1.5G. The sphere is far smaller than the wavelength, and a value for a range is a mean over photon energy. The dip is the lowest clear local minimum from 390 to 750 nm, and its place is only rough.", "The lowest plasmon is taken as the first energy at which ε₁ rises through zero with an ε₂ under 2, or under 5 if that zero is sharp. The strongest peak of energy loss can lie far higher. Over 8 eV ε₁ often grazes zero, so the plasmon can be many eV wide, and another zero could have counted. Its energy hasn't been tested against measurement."], "caution": "The crystal's structure or ground state is in some doubt; see the notes after the results.", "structure": {"cell": {"a": 7.517}, "sites": [["Ca", "8c", 0.25, 0.25, 0.25], ["Zn", "4a", 0, 0, 0], ["Sn", "4b", 0.5, 0.5, 0.5]], "relaxed_in": "r²SCAN", "starting_structure": "a calculated one from the Materials Project"}, "values": {"unscreened_plasma_energy_of_free_electrons_eV": 1.99, "lowest_plasmon_eV": 11.68, "interband_onset_eV": null, "reflectance_percent": {"450 nm": 54, "550 nm": 55, "633 nm": 55, "650 nm": 55}, "permittivity_at_633_nm": {"ε1": -4.2, "ε2": 14}, "dip_in_reflectance": {"wavelength_nm": 490, "reflectance_percent": 46}, "interband_ε2": {"0.5 eV": 84, "0.75 eV": 57, "1 eV": 46, "1.25 eV": 47, "1.5 eV": 19, "2 eV": 14, "3 eV": 12, "5 eV": 4.5}, "plasmonic_quality_−ε1/ε2_at_633_nm": 0.3, "colour_CIELAB": {"L*": 78, "a*": 3, "b*": 1, "C*": 3}, "sunlight_absorbed_by_an_opaque_piece_percent": 37, "daylight_through_a_10_nm_film_percent": 33, "absorption_of_a_small_sphere_in_water_um2_per_um3": {"400 to 700 nm": 20, "700 to 1350 nm": 4.9}, "mean_interband_ε2_from_800_to_2500_nm": 50}, "ground_state": {"method": "r²SCAN", "program": "dft", "energy_above_hull_meV_per_atom": 65, "magnetic_order": "none"}, "notes_on_the_results": {"notes": ["The mean ε₁ first rises through zero at 0.13 eV, but with an ε₂ of 172 that is too damped to count as a plasmon. The lowest zero that is sharp, or has little loss, is the plasmon at 11.68 eV.", "Up to 8 eV, the mean ε₂ of the transitions between bands has local peaks of 15 at 2.8 eV and 6.3 at 5.3 eV. It is already over 1 at 0.3 eV, the lowest energy that is looked at, so no onset is given. A clear window, in which it stays under 1 just above the plasmon, is looked for only where the plasmon lies under 5 eV.", "Between 0.5 and 5 eV, a small sphere of it in water absorbs with its most prominent peak at 4.36 eV, where its cross-section for each volume is 106 μm² per μm³ and ε is −2.3 + 4.0i. The sphere's plasmon needs ε₁ near −3.5 and a small ε₂.", "The remaining notes are on the crystal's structure and ground state.", "The ground state's bands, in r²SCAN, touch or overlap only slightly, and that functional can close a real gap."]}, "run_times": {"this_property": ["r²SCAN single point with independent-particle optics (4 atoms, 8×8×8 k-mesh, 63 bands, k·p interpolation between the k-points): 20 s on 4 vCPUs (AMD EPYC)."]}}